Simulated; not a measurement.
{"film": "amorphous In–Ga oxide (In:Ga = 1:1)", "defect": "one added H", "method": "Plane-wave PAW DFT in VASP 6.6.1, with the potentials In_d, Ga_d_GW, Zn, O and H, at 450 eV, in a periodic amorphous cell of about 72 metal atoms, made self-consistent at the one k-point (¼, ¼, ¼). Each run begins with a rough one in PBEsol, which in a charged cell gives a BRMIX warning, as it starts from neutral atoms. Every run is a single point at a structure that r²SCAN relaxed in our DFT code, in a cell that a learned potential had quenched. A defect's structure is a minimum from a search about one site. It needn't be the lowest there, nor its charge the stable one. The cell has one defect for about 100 O, and a uniform background cancels any charge. Its O are matched to the perfect film's by the least movement, which also names any vacant site, and a distance from the defect is from the nearest of that site and its H. The O K edge is the absorption of X-rays by one O's 1s electron, in the dipole approximation, as the mean of three polarisations. The cell is made self-consistent, without spin, with a whole 1s electron or half of one taken from that O and from the cell, in the meta-GGA r²SCAN or LAK. With that density held, the empty levels are found at four special k-points. A line's energy is its level, plus the cost in total energy of the whole hole in the same functional, plus one constant for each method, which puts crystalline ZnO's highest peak at 537.6 eV, the median of seven published spectra, which span 1.1 eV. Lines are Gaussians, 1 eV wide at half height, and there are no vibrations or excitations of a second electron. Everything is for 528 to 548 eV. The edge is where the cross-section first reaches 0.25 Mb, the mean energy is weighted by it, and a peak is a maximum that stands out by 3% of the highest. An initial-state shift is the depth of r²SCAN's 1s level with no hole, less the mean in the perfect cell. For that, the levels of the half of the atoms that lie furthest from the defect are aligned with the perfect cell's. The O is the hydroxyl's, or at a vacancy the one within 4 Å whose level the vacancy changes most, up or down. It's compared with the O at the same site of the perfect film. A film's spectrum would be the mean over all its O. The initial-state shifts aren't corrected for the charged defect's periodic images or background. In, Ga and Zn count as bonded to O within 2.65, 2.35 and 2.5 Å, and to H within 2.45, 2.2 and 2.25, and H to O within 1.3.", "film's_making": "The film is modelled by 8 cubic, periodic and stoichiometric cells of 180 atoms, with no surface and no hydrogen of their own. A learned potential cooled each from a melt, at 10 K/ps from 1,900 to 700 K, at no pressure. r²SCAN relaxed the cells to zero pressure, though a cube keeps a shear stress of about 1 GPa, and aged them: it put a vacancy (neutral, and +2) or a proton at each O, or a hydride beside each metal atom, relaxed, undid that and relaxed again, and kept any form that was over 0.04 eV lower with no O–O or metal–metal bond. A wider search can still find lower ones. A sputtered or ALD film isn't made so, and its structure may differ.", "known_errors": "At three sites in r²SCAN with a whole hole, a 3×3×3 mesh in place of the four k-points changed the cross-section by 1% on average, and moved the edge and peaks by at most 0.1 eV, though a faint peak can come or go. No larger cell was tried, and no second code has repeated a spectrum.", "lab_check": "Six measured peaks of crystalline β-Ga₂O₃, In₂O₃ and Mg(OH)₂ were compared with our nearest ones. On the scale that we had fixed beforehand, from the highest peaks of ZnO and MgO, r²SCAN's with a whole hole were 1.0 eV off on average, or 30% of the peaks' spacing, which misses our bar of 15%. That matched different peaks of MgO, so after seeing the spectra we set the scale here on ZnO alone. On it the miss is 0.5 eV (15%) with a whole hole in either functional, which is no fresh test. Half a hole does as well on the oxides, but gives no separate first peak in the hydroxide. The heights weren't checked, and we found no measured spectrum of a film like these or of a defect.", "series": "O K edges: added H atoms in amorphous In–Ga oxide (In:Ga = 1:1)", "cell": {"name": "cell 4, site 108", "atoms_with_no_defect": "In36 Ga36 O108", "side_Å": 13.31, "film's_density_g/cm³": 6.02}, "charge": "+1", "hydrogen_is": "a hydroxyl", "atoms_within_4_Å_of_the_defect_or_described_below,_by_their_numbers_in_this_cell,_xyz_in_Å": "H 180: 0.00 0.00 0.00; O 120: 0.70 -0.48 -0.46; Ga 56: 1.64 -1.66 0.73; O 108: -0.65 2.38 0.03; O 177: -1.74 -1.83 -0.49; In 8: -0.35 -1.55 -2.08; O 152: -1.33 0.68 -2.25; Ga 64: -2.08 1.75 -0.92; O 146: 1.44 -0.84 2.35; In 9: 2.10 1.06 1.82; O 161: 2.12 2.14 -0.02; In 11: 2.72 0.64 -1.46; O 101: 0.25 -2.93 1.35; O 87: -3.19 0.69 0.04; Ga 53: 0.62 3.04 -1.09; O 148: 3.27 -0.36 0.31; O 106: 1.77 -0.58 -2.88; O 86: 0.32 1.87 2.87; Ga 50: -3.33 -1.00 -0.64; Ga 49: -1.48 -3.17 0.75; O 93: 1.54 2.19 -2.59; O 78: -1.16 -1.05 3.44; Ga 41: 0.28 -2.29 3.18; O 160: 2.64 -2.96 0.02; Ga 57: -0.59 0.64 3.90", "O": "atom 120", "is": "a hydroxyl's O", "neighbours_(and_how_many_O_each_metal_has)": "Ga at 1.92 Å (5 O), In at 2.21 Å (6 O), In at 2.52 Å (6 O); H at 0.969 Å", "from_the_defect_Å": 0.97, "in_the_perfect_film": "Ga at 1.83 Å (5 O), In at 2.09 Å (6 O), In at 2.24 Å (6 O)", "moved_from_there_Å": 0.17, "initial-state_shift_in_r²SCAN_eV": 1.31, "of_which_the_change_from_the_perfect_film_eV": 1.87, "absorption_in_the_perfect_film": {"cross-section_in_Mb_at_every_0.5_eV_from_528_eV": {"r²SCAN, whole hole": "0.00 0.00 0.00 0.00 0.01 0.03 0.07 0.17 0.34 0.58 0.76 0.81 0.90 0.90 0.71 0.61 0.67 0.82 0.91 0.89 0.83 0.77 0.69 0.61 0.55 0.47 0.41 0.39 0.36 0.35 0.36 0.34 0.31 0.33 0.35 0.38 0.38 0.36 0.34 0.34 0.34", "r²SCAN, half a hole": "0.00 0.00 0.00 0.01 0.02 0.05 0.11 0.20 0.34 0.54 0.68 0.70 0.75 0.87 0.87 0.78 0.79 0.91 0.98 0.99 0.99 1.01 0.95 0.86 0.76 0.63 0.57 0.52 0.46 0.44 0.43 0.39 0.39 0.41 0.43 0.45 0.43 0.40 0.39 0.38 0.36", "LAK, whole hole": "0.00 0.00 0.00 0.00 0.01 0.03 0.08 0.17 0.34 0.57 0.72 0.77 0.87 0.91 0.76 0.63 0.66 0.78 0.85 0.85 0.80 0.74 0.65 0.56 0.52 0.46 0.40 0.38 0.37 0.36 0.37 0.34 0.30 0.32 0.35 0.37 0.37 0.35 0.32 0.32 0.32"}, "peaks_in_eV_(and_Mb)": {"r²SCAN, whole hole": "534.2 (0.93), 537.1 (0.91), 545.8 (0.39)", "r²SCAN, half a hole": "534.7 (0.89), 538.4 (1.01), 545.5 (0.45)", "LAK, whole hole": "534.3 (0.92), 537.2 (0.85), 545.8 (0.37)"}, "edge_eV": {"r²SCAN, whole hole": 531.77, "r²SCAN, half a hole": 531.72, "LAK, whole hole": 531.76}, "mean_energy_eV": {"r²SCAN, whole hole": 538.46, "r²SCAN, half a hole": 538.73, "LAK, whole hole": 538.44}}, "absorption_with_the_defect": {"cross-section_in_Mb_at_every_0.5_eV_from_528_eV": {"r²SCAN, whole hole": "0.00 0.00 0.00 0.00 0.00 0.00 0.00 0.00 0.00 0.01 0.03 0.08 0.24 0.61 1.14 1.46 1.47 1.39 1.11 0.72 0.60 0.76 0.94 0.90 0.73 0.69 0.69 0.63 0.55 0.53 0.53 0.47 0.43 0.42 0.42 0.40 0.38 0.38 0.40 0.38 0.35", "r²SCAN, half a hole": "0.00 0.00 0.00 0.00 0.00 0.00 0.00 0.00 0.00 0.01 0.03 0.07 0.16 0.31 0.49 0.70 0.99 1.23 1.27 1.07 0.92 0.96 1.12 1.12 0.98 0.92 0.92 0.83 0.74 0.71 0.65 0.58 0.56 0.58 0.56 0.49 0.47 0.51 0.51 0.45 0.42", "LAK, whole hole": "0.00 0.00 0.00 0.00 0.00 0.00 0.00 0.00 0.00 0.01 0.04 0.12 0.32 0.75 1.23 1.38 1.26 1.19 1.06 0.74 0.60 0.72 0.88 0.86 0.72 0.69 0.69 0.62 0.53 0.52 0.53 0.48 0.42 0.40 0.40 0.41 0.38 0.37 0.39 0.37 0.33"}, "peaks_in_eV_(and_Mb)": {"r²SCAN, whole hole": "535.7 (1.49), 539.1 (0.96)", "r²SCAN, half a hole": "536.8 (1.29), 539.2 (1.15), 546.7 (0.52)", "LAK, whole hole": "535.4 (1.38), 539.2 (0.90)"}, "edge_eV": {"r²SCAN, whole hole": 534.03, "r²SCAN, half a hole": 534.33, "LAK, whole hole": 533.87}, "mean_energy_eV": {"r²SCAN, whole hole": 539.5, "r²SCAN, half a hole": 540.3, "LAK, whole hole": 539.45}}, "change_from_the_perfect_film_eV": {"edge": {"r²SCAN, whole hole": 2.25, "r²SCAN, half a hole": 2.61, "LAK, whole hole": 2.11}, "mean energy": {"r²SCAN, whole hole": 1.04, "r²SCAN, half a hole": 1.56, "LAK, whole hole": 1.02}}, "run_times": ["r²SCAN ground state, with core levels and field gradients, in VASP, 2 runs (180 to 181 atoms): 687 to 800 s each on 16 vCPUs (AMD EPYC, Intel Xeon).", "r²SCAN single point with a core hole, and its absorption at that density, in VASP, 2 runs (180 to 181 atoms): 2,650 to 2,723 s each on 16 vCPUs (AMD EPYC, Intel Xeon).", "r²SCAN single point with half a core hole, and its absorption at that density, in VASP, 2 runs (180 to 181 atoms): 2,571 to 2,672 s each on 16 vCPUs (AMD EPYC).", "LAK single point with a core hole, and its absorption at that density, in VASP, 2 runs (180 to 181 atoms): 2,353 to 4,218 s each on 16 vCPUs (AMD EPYC, Intel Xeon).", "LAK ground state, with core levels and field gradients, in VASP, 2 runs (180 to 181 atoms): 837 to 977 s each on 16 vCPUs (AMD EPYC, Intel Xeon)."]}